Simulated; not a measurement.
{"formula": "CrVSe4", "space_group": "P-6m2", "property": "band gap", "method": {"name": "HSE06, without phonons or spin–orbit coupling", "program": "dft", "known_error": "In our tests on 44 magnetic insulators of 3d metals, HSE06 missed the measured gap, mostly an edge of absorption, by 0.7 eV on average, and was usually too wide."}, "notes": ["The least direct gap is taken within one spin.", "Whether the gap is direct is judged in the zone of the magnetic cell, which is 4 times as large as the crystal's primitive cell and folds its bands.", "HSE06 can open a false gap in a magnetic chalcogenide, pnictide or intermetallic compound of V, Cr, Fe, Co or Ni that is really a metal, or make a real gap far too wide: in one of our tests three times the measured one.", "The remaining notes are on the crystal's structure and ground state.", "r²SCAN+rVV10 can choose the wrong magnetic order, or give one to a crystal that really has none."], "caution": "The crystal's structure or ground state is in some doubt; see the notes after the results.", "values": {"band_gap_eV": 0.22, "gap_type": "indirect", "least_direct_gap_eV": 0.57}, "structure": {"cell": {"a": 3.318, "c": 12.857}, "sites": [["Cr", "1a", 0, 0, 0], ["V", "1d", "1/3", "2/3", 0.5], ["Se", "2g", 0, 0, 0.3766], ["Se", "2h", "1/3", "2/3", 0.1217]], "relaxed_in": "r²SCAN+rVV10", "starting_structure": "a calculated one from the Open Quantum Materials Database"}, "ground_state": {"method": "r²SCAN+rVV10", "program": "dft", "energy_above_hull_meV_per_atom": 87, "band_gap_eV": 0.12, "magnetic_order": "ferrimagnetic", "kind_of_order_is_decided_in_this_method": false}, "notes_on_the_results": {"notes": ["Both edges belong to the majority spin.", "The remaining notes are on the crystal's structure and ground state.", "The magnetic order is undecided, since the states that were compared may fill their orbitals differently.", "In its magnetic order, a distortion strains the crystal by up to 0.3% and shifts atoms by up to 0.01 Å, which is averaged out in the structure that is given.", "Calculated moments can open a gap as narrow as this crystal's in one that is really a metal, as r²SCAN's do in TaSe₂, though a real gap may also be wider."]}, "run_times": {"this_property": ["HSE06 single point with band energies, 4 runs (24 atoms, 18 k-points, spin-polarised): from 3.1 min (bands at 6 k-points) to 3.6 min (bands at 12 k-points) on 32 vCPUs (AMD EPYC), summing to 13 min.", "PBEsol+U single point, 4 runs (24 atoms, 8 k-points, spin-polarised): 21 to 49 s each on 4 vCPUs (AMD EPYC), summing to 2.2 min.", "PBEsol+U search for the lowest filling of the orbitals (24 atoms, 8 k-points, spin-polarised, light settings): 6.5 min on 16 vCPUs (AMD EPYC).", "Together these used 9.0 vCPU-hours."]}}